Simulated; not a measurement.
{"step": "Ti(NH2)I2* → Ti(NH2)I* + I*", "face": "TiN(100)", "about": "Part of a network of reactions for the thermal atomic layer deposition of TiN on itself. The slab was cut from the crystal at rev-vdW-DF2's lattice (a = 4.230 Å), and is 6.4 Å thick, with its lowest 50% of atoms held and N and Ti outermost. In rev-vdW-DF2 it had the lowest surface energy of 6 endings with the film's own formula, of 6 low-index faces that aren't polar, each in its smallest cell. In rev-vdW-DF2's tests of this slab with Cl, CO and an adatom, a finer k-mesh than the energies' moved an energy of adsorption by up to 0.03 eV (1.4%), a wider cell (where the site was the same) by 0.010 eV (0.5%), and more held layers by 0.12 eV (6.2%), where the percentages are of those energies' mean size. Its low work function can bring the program's warning of density in the vacuum, but 7.5 Å more vacuum moved the energies of NH₃, NH₂ and Br by under 0.001 eV (0.1% of their binding). Vibrations are taken on a rigid slab, so by the reduced mass the stretch of a bond to one of its N, other than H's, can be a quarter or more too low.", "method": "Plane-wave PAW DFT in our DFT code. rev-vdW-DF2 made the structures and vibrations, from starts that learned potentials proposed, and r²SCAN+rVV10, optB88-vdW and RPBE are single points on those structures. optB88-vdW is close kin to rev-vdW-DF2, so their agreement shows little, and RPBE has no dispersion, so it binds large fragments too weakly. A star marks what is adsorbed. Each fragment is alone in its cell on a clean face, where a film that grows is crowded and rough. Energies are electronic, with no zero-point energy unless they say so. The slab is Ti48N48, with its lowest 48 atoms held, in a cell of 1.07 nm² by 22.5 Å, with a dipole correction. Its k-mesh is 2×2 shifted for structures and 3×3 for energies, which are extrapolated from a Gaussian smearing of 0.2 eV. Each energy had a search for lower electronic states. rev-vdW-DF2's also tested for a magnet, and the other methods have spin only where it found one. Wavenumbers are with the slab held still, so by the reduced mass the stretch of a bond to one of its atoms is too low, by up to about half where that atom is much the lighter. Reactants and products are each at their lowest found, and apart, from runs that aren't among those timed here. Atoms count as bonded within 1.22 times the sum of their covalent radii plus 0.1 Å, and hollows of different stacking aren't told apart.", "search": "The learned potential PET-MAD began 18 scans and 40 guesses with the bonds half made, and refined the lowest, which it also tried at 24 other places. Another learned potential climbed from 32 copies of the lowest tops. DFT tried 1 of the lowest paths, and a lower one may exist. Moves between sites and conformers are taken to be faster than the step. One calculator jumped between all these structures, which is the likely cause of any warning on its trajectory's energy.", "known_errors": ["Against 15 barriers of small molecules on Ru, Rh, Ir and NiAl, derived from measurements (three are those of functionals that match molecular beams, one of them RPBE), the mean absolute error was 0.41 eV (46% of the mean size) in rev-vdW-DF2, 0.50 (55%) in r²SCAN+rVV10, 0.35 (39%) in optB88-vdW and 0.16 (18%) in RPBE. On average rev-vdW-DF2 put the 7 from the gas 0.56 eV (77%) too low, the 5 splittings on the surface 0.29 eV (31%) too low and the 3 recombinations 0.28 eV (22%) too high. In rev-vdW-DF2, 29 differences between them of over 0.2 eV (0.87 on average) were 58% off, and 86% had the right sign. So rev-vdW-DF2 missed our pass mark (0.2 eV and 25%, with differences under 50% off and 85% right in sign). RPBE met it. Trends between faces are barely tested. No measured case had a halogen, a precursor or a large ligand, or was on Mo or a silicide.", "In all 26 whole reactions that were checked against tabulated enthalpies (of metal halides, carbonyls and RuO₄), all four methods put the way from the gaseous precursor to the film too far uphill, by a mean 1.6 to 1.9 eV a molecule (47% to 57% of the mean size). Their spread doesn't show this error, and how it's shared among the steps is unknown.", "A random 162 steps were searched again on PET-MAD alone, about three times as hard and from another seed. In rev-vdW-DF2 its top was over 0.1 eV lower (about 14% of a typical barrier) in 24, and that much higher in 11. Only 10 of the lower ones were converged saddles that lead to the products, and those were at most 0.5 eV lower.", "As a test of the program alone, VASP made r²SCAN+rVV10 single points on the same structures for 1099 steps of smaller fragments without spin. Its barriers differed from our DFT code's by a mean 0.004 eV (0.6% of their mean size), and by at most 0.03."], "outcome": "The top is a saddle that was converged on DFT's forces, with a negative curvature along its mode. DFT relaxations from its two sides gave the structures before and after it. Those could stop at 0.05 eV/Å, so either may be a shelf and no true minimum.", "top_above_the_reactants_eV": {"rev-vdW-DF2": 0.56, "r²SCAN+rVV10": 0.54, "optB88-vdW": 0.52, "RPBE": 0.57, "range": "0.05 eV, 9% of their mean size (0.04 eV without RPBE)"}, "reaction_energy_eV": {"rev-vdW-DF2": 0.58, "r²SCAN+rVV10": 0.52, "optB88-vdW": 0.54, "RPBE": 0.46, "range": "0.12 eV, 23% of their mean size (0.06 eV without RPBE)", "signs": "agree"}, "rates": {"about": "By transition-state theory, at kT/h over the highest in free energy of the top and the two sides, with no tunnelling, diffusion or count of equivalent paths. Where two fragments meet, a constant is per site, and is to be multiplied by both coverages. The adsorbate's atoms vibrate harmonically on a rigid slab, with imaginary modes and those under 50 cm⁻¹ raised to that, which understates the entropy of what is loosely bound.", "°C": [200, 300, 400], "forward": {"rev-vdW-DF2_zero_point_change_to_the_top_eV": -0.01, "rev-vdW-DF2_prefactor_over_the_top_at_300_°C_per_s": "2.5e+12", "log10_rate_constant_per_s": {"rev-vdW-DF2": [6.6, 7.6, 8.3], "r²SCAN+rVV10": [6.8, 7.8, 8.5], "optB88-vdW": [7.0, 8.0, 8.6], "RPBE": [6.4, 7.5, 8.2], "range": [0.6, 0.5, 0.4], "range_without_RPBE": [0.4, 0.4, 0.3]}}, "backward": {"rev-vdW-DF2_zero_point_change_to_the_top_eV": 0.0, "rev-vdW-DF2_prefactor_over_the_top_at_300_°C_per_s": "1.4e+12", "log10_rate_constant_per_s": {"rev-vdW-DF2": [12.4, 12.4, 12.3], "r²SCAN+rVV10": [12.0, 12.0, 12.0], "optB88-vdW": [12.3, 12.3, 12.3], "RPBE": [10.9, 11.1, 11.3], "range": [1.5, 1.3, 1.0], "range_without_RPBE": [0.4, 0.4, 0.3]}}}, "in_rev-vdW-DF2": {"apart": {"Ti(NH2)I2*": "Ti to 1 N and 4 Ti; I to 1 Ti (×2); N to 1 Ti", "Ti(NH2)I*": "Ti to 1 N and 4 Ti; I to 1 Ti; N to 1 Ti", "I*": "I to 1 Ti"}, "along_the_path": {"before": {"eV_against_the_top_on_the_structures_mesh": -0.5, "parting_Ti1–I2_Å": 2.75, "bonded": "Ti to 1 N and 4 Ti; I to 1 Ti (×2); N to 1 Ti"}, "top": {"eV_against_the_top_on_the_structures_mesh": 0.0, "parting_Ti1–I2_Å": 3.98, "bonded": "Ti to 1 N and 4 Ti; I to 1 Ti (×2); N to 1 Ti"}, "after": {"eV_against_the_top_on_the_structures_mesh": -0.03, "parting_Ti1–I2_Å": 4.62, "bonded": "Ti to 1 N and 4 Ti; I to 1 Ti (×2); N to 1 Ti"}}, "at_the_top": {"bonds_to_the_slab_Å": {"Ti1–N(s)": [1.89], "Ti1–Ti(s)": [2.88, 2.95, 2.97, 3.01], "I2–Ti(s)": [2.92], "I3–Ti(s)": [3.04], "N4–Ti(s)": [2.2]}, "own_bonds_Å": {"Ti1–I3": 2.68, "Ti1–N4": 2.01, "N4–H5": 1.02, "N4–H6": 1.03}, "bader_charge_e": -0.51, "bader_charges_e": {"Ti1": 1.28, "I2": -0.61, "I3": -0.59, "N4": -1.3, "H5": 0.35, "H6": 0.37}, "work_function_eV": {"clean": 3.17, "with_it": 4.2}, "d_band_centre_of_the_bonded_atoms_when_clean_eV": 0.79, "largest_move_of_a_slab_atom_Å": 0.15, "wavenumbers_cm-1": "17i 31 44 57 69 87 93 159 220 306 363 473 552 585 671 1438 3306 3426", "structure_Å": "Ti1 0.00 0.00 1.90; I2 3.83 -0.70 2.76; I3 -0.50 2.40 2.97; N4 0.35 -1.96 2.17; H5 -0.37 -2.56 2.58; H6 1.25 -2.16 2.62; Ti(s) 2.15 0.49 -0.05; Ti(s) -2.18 -0.35 -0.08; Ti(s) 0.40 -2.09 -0.03; Ti(s) -0.45 2.24 -0.07; N(s) -0.02 0.08 0.02; Ti(s) 4.54 -1.18 -0.03"}}, "run_times": ["a search for a fragment's poses with the learned potential PET-MAD (102 atoms): 315 s on 16 vCPUs (AMD EPYC).", "a search for a step's saddles with the learned potential PET-MAD (102 atoms): 766 s on 16 vCPUs (AMD EPYC).", "rev-vdW-DF2 search for a saddle and its ends in our DFT code, with the learned potential PET-MAD choosing the steps (102 atoms): 999 s on 16 vCPUs (AMD EPYC).", "rev-vdW-DF2 relaxation of a slab in our DFT code (96 atoms): 72 s on 16 vCPUs (Intel Xeon).", "rev-vdW-DF2 single point on a slab in our DFT code, with a search for lower electronic states, 2 runs (96 atoms): 50 to 317 s each on 16 vCPUs (AMD EPYC, Intel Xeon).", "r²SCAN+rVV10 single point on a slab in our DFT code, with a search for lower electronic states, 2 runs (96 to 102 atoms): 131 to 191 s each on 16 vCPUs (AMD EPYC, Intel Xeon).", "optB88-vdW single point on a slab in our DFT code, with a search for lower electronic states, 2 runs (96 to 102 atoms): 50 to 105 s each on 16 vCPUs (AMD EPYC, Intel Xeon).", "RPBE single point on a slab in our DFT code, with a search for lower electronic states, 2 runs (96 to 102 atoms): 47 to 62 s each on 16 vCPUs (Intel Xeon).", "searches for saddles and their ends with a learned potential, and not DFT (102 atoms): 19 s on one shared H100.", "rev-vdW-DF2 single point on a slab in our DFT code, with a search for lower electronic states (102 atoms): 586 s on 32 vCPUs (Intel Xeon).", "rev-vdW-DF2 force constants of an adsorbate by finite differences in our DFT code (102 atoms): 741 s on 16 vCPUs (AMD EPYC)."]}